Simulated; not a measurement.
{"formula": "KSrMnCl5", "space_group": "C2/c", "property": "band gap", "method": {"name": "HSE06, without phonons or spin–orbit coupling", "program": "dft"}, "notes": ["Excitations within a partly filled d shell can absorb light far below this gap.", "The remaining notes are on the crystal's structure and ground state.", "r²SCAN+U+rVV10 can choose the wrong magnetic order, or give one to a crystal that really has none."], "caution": "The crystal's structure or ground state is in some doubt; see the notes after the results.", "structure": {"cell": {"a": 8.909, "b": 12.252, "c": 9.806, "beta": 111.55}, "sites": [["K", "4e", 0, 0.3544, 0.25], ["Sr", "4a", 0, 0, 0], ["Mn", "4e", 0, 0.6815, 0.25], ["Cl", "4e", 0, 0.1072, 0.25], ["Cl", "8f", 0.1358, 0.2056, 0.6369], ["Cl", "8f", 0.1657, 0.4343, 0.9417]], "relaxed_in": "r²SCAN+U+rVV10 (U = 1.7 eV on Mn)", "starting_structure": "a calculated one from the Alexandria database"}, "values": {"band_gap_eV": 5.6, "gap_type": "direct", "valence_top_at": "Γ", "conduction_bottom_at": "Γ", "least_direct_gap_eV": 5.6, "sizes_of_the_largest_moments_within_atomic_spheres_μB": {"Mn": 4.35}}, "ground_state": {"method": "r²SCAN+U+rVV10", "program": "dft", "energy_above_hull_meV_per_atom": 91, "band_gap_eV": 4.77, "magnetic_order": "ferromagnetic", "kind_of_order_is_decided_in_this_method": false}, "notes_on_the_results": {"notes": ["Both edges belong to the majority spin.", "The remaining notes are on the crystal's structure and ground state.", "The magnetic order is undecided, since the lowest states are too close to rank with confidence.", "The gap depends on the order: in r²SCAN+U+rVV10 and on the same k-points, another state, with opposed spins and no net moment, has a gap that is 0.26 eV wider."], "on_the_method": {"known_error": "We have no test on such salts of divalent manganese, and in our tests on ten ionic halides without moments, to which it gave 4 to 6 eV, HSE06 was 1.1 to 2.6 eV narrower than the measured band gap."}}, "run_times": {"this_property": ["HSE06 single point with band energies (16 atoms, 12 k-points, bands at 4 k-points, spin-polarised): 32 s on 16 vCPUs (Intel Xeon)."]}}